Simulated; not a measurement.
{"series": "A molecule breaks one of a surface atom's bonds (the etchant: CF₄; the proton's relay: none; the surface: amorphous SiO₂ with 4.1 F per nm²; the site: 2; the atom's end groups at first: F₂; the kind of bond: one to the solid; the earlier steps' gas: HF)", "what_changes": "the number of earlier steps on that atom", "about": "These values are gathered from the members' own records, and the series may have further members that aren't given here. A pair of members is compared in the methods that have both. The methods disagree on it if two put it in opposite orders, each by more than any stated margin, and it's otherwise too close to tell if one is within that margin. Signs are counted likewise. A percentage is null where the mean size is within the margin. Agreement between methods doesn't show that they're right.", "quantities": [{"quantity": "the barrier from the lowest earlier minimum on the surface to the saddle, in eV", "methods_and_checks": ["Plane-wave PAW DFT on slabs in VASP 6.6.1, with no zero-point terms. A learned potential proposed the structures, r²SCAN+rVV10 converged them, and any other method is a single point on those. Where 17 saddles from the same search were set against experiments, mostly for small molecules on silicon and metals, r²SCAN+rVV10's energy from the gas was off by 0.38 eV on average (70% of their mean size), and too low in 16. Against seven measured activation energies of eliminations from silanes, halodisilanes and germanes in the gas, r²SCAN+rVV10 with zero-point terms was off by 0.18 eV on average (8%), and missed our mark on the changes between like reactions (0.28 eV off, or about 100% of their mean size). On those molecules ωB97M-V (7%) and CCSD(T) (5%) met our marks. The highest step of one atom's removal didn't predict the measured activation energies of eight whole etches of Si and SiO₂, and missed our mark. Three of those, all by halogens or their atoms, had a stage for which no path to a stable product was found, and the other five were off by 0.8 eV on average (about 80%). These checks, and any counts of repeated searches, are from calculations in our DFT code, another code. The quickest 26 of 28 steps that were searched afresh in both codes had the same sort of outcome, though in one a search found only a part of the path. Their r²SCAN+rVV10 barriers and other energies differed by a mean 0.018 eV (under 2%), and by at most 0.05 eV but for two reaction energies (0.13 and 0.28 eV), whose searches probably found different products. The other 2 weren't compared. RPBE has no dispersion term, so can put a state that dispersion binds, as it does a large adsorbed molecule, far too high. The methods' agreement is therefore also counted without it. A value “on a cluster” is a hybrid's on the slab, corrected to the named method on a cluster that is cut from it, and so isn't independent of that hybrid's."], "members": [{"member": "0, (*O)₂SiF₂, bond to *O (a back bond)", "note": "Its own record lists a doubt.", "r²SCAN+rVV10": 3.16, "CCSD(T) on a cluster": 3.56, "HSE06-D3(BJ)": 3.46, "rev-vdW-DF2": 3.03, "RPBE": 3.24, "ωB97M-V on a cluster": 3.36}, {"member": "1, (*O)SiF₃, bond to *O (a back bond)", "note": "Its own record lists a doubt.", "r²SCAN+rVV10": 2.95, "CCSD(T) on a cluster": 3.37, "HSE06-D3(BJ)": 3.31, "rev-vdW-DF2": 2.98, "RPBE": 3.63, "ωB97M-V on a cluster": 3.2}], "agreement": {"margin": 0.03, "all methods but CCSD(T) on a cluster and RPBE and ωB97M-V on a cluster": {"on_each_member's_sign": {"agree": 2, "disagree": 0}, "on_each_pair's_order": {"agree": 1, "disagree": 0}}, "all methods": {"on_each_member's_sign": {"agree": 2, "disagree": 0}, "on_each_pair's_order": {"agree": 0, "disagree": 1}}, "HSE06-D3(BJ) against r²SCAN+rVV10": {"on_each_member's_sign": {"agree": 2, "disagree": 0}, "on_each_pair's_order": {"agree": 1, "disagree": 0}, "mean_difference": 0.33, "mean_absolute_difference_as_percent_of_the_mean_size": 10.8, "mean_absolute_difference_in_changes_between_members_as_percent_of_their_mean_size": 28.6}, "rev-vdW-DF2 against r²SCAN+rVV10": {"on_each_member's_sign": {"agree": 2, "disagree": 0}, "on_each_pair's_order": {"agree": 1, "disagree": 0}, "mean_difference": -0.05, "mean_absolute_difference_as_percent_of_the_mean_size": 2.6, "mean_absolute_difference_in_changes_between_members_as_percent_of_their_mean_size": 76.2}, "CCSD(T) on a cluster against r²SCAN+rVV10": {"on_each_member's_sign": {"agree": 2, "disagree": 0}, "on_each_pair's_order": {"agree": 1, "disagree": 0}, "mean_difference": 0.41, "mean_absolute_difference_as_percent_of_the_mean_size": 13.4, "mean_absolute_difference_in_changes_between_members_as_percent_of_their_mean_size": 9.5}, "RPBE against r²SCAN+rVV10": {"on_each_member's_sign": {"agree": 2, "disagree": 0}, "on_each_pair's_order": {"agree": 0, "disagree": 1}, "mean_difference": 0.38, "mean_absolute_difference_as_percent_of_the_mean_size": 12.4, "mean_absolute_difference_in_changes_between_members_as_percent_of_their_mean_size": 285.7}, "ωB97M-V on a cluster against r²SCAN+rVV10": {"on_each_member's_sign": {"agree": 2, "disagree": 0}, "on_each_pair's_order": {"agree": 1, "disagree": 0}, "mean_difference": 0.225, "mean_absolute_difference_as_percent_of_the_mean_size": 7.4, "mean_absolute_difference_in_changes_between_members_as_percent_of_their_mean_size": 23.8}}}, {"quantity": "the largest rise on the whole way from the reactants to the products, any desorption included, in eV", "methods_and_checks": ["Plane-wave PAW DFT on slabs in VASP 6.6.1, with no zero-point terms. A learned potential proposed the structures, r²SCAN+rVV10 converged them, and any other method is a single point on those. Where 17 saddles from the same search were set against experiments, mostly for small molecules on silicon and metals, r²SCAN+rVV10's energy from the gas was off by 0.38 eV on average (70% of their mean size), and too low in 16. Against seven measured activation energies of eliminations from silanes, halodisilanes and germanes in the gas, r²SCAN+rVV10 with zero-point terms was off by 0.18 eV on average (8%), and missed our mark on the changes between like reactions (0.28 eV off, or about 100% of their mean size). On those molecules ωB97M-V (7%) and CCSD(T) (5%) met our marks. The highest step of one atom's removal didn't predict the measured activation energies of eight whole etches of Si and SiO₂, and missed our mark. Three of those, all by halogens or their atoms, had a stage for which no path to a stable product was found, and the other five were off by 0.8 eV on average (about 80%). These checks, and any counts of repeated searches, are from calculations in our DFT code, another code. The quickest 26 of 28 steps that were searched afresh in both codes had the same sort of outcome, though in one a search found only a part of the path. Their r²SCAN+rVV10 barriers and other energies differed by a mean 0.018 eV (under 2%), and by at most 0.05 eV but for two reaction energies (0.13 and 0.28 eV), whose searches probably found different products. The other 2 weren't compared. RPBE has no dispersion term, so can put a state that dispersion binds, as it does a large adsorbed molecule, far too high. The methods' agreement is therefore also counted without it. A value “on a cluster” is a hybrid's on the slab, corrected to the named method on a cluster that is cut from it, and so isn't independent of that hybrid's."], "members": [{"member": "0, (*O)₂SiF₂, bond to *O (a back bond)", "note": "Its own record lists a doubt.", "r²SCAN+rVV10": 3.16, "CCSD(T) on a cluster": 3.56, "HSE06-D3(BJ)": 3.46, "rev-vdW-DF2": 3.03, "RPBE": 3.51, "ωB97M-V on a cluster": 3.36}, {"member": "1, (*O)SiF₃, bond to *O (a back bond)", "note": "Its own record lists a doubt.", "r²SCAN+rVV10": 2.95, "CCSD(T) on a cluster": 3.37, "HSE06-D3(BJ)": 3.31, "rev-vdW-DF2": 2.98, "RPBE": 3.8, "ωB97M-V on a cluster": 3.2}], "agreement": {"margin": 0.03, "all methods but CCSD(T) on a cluster and RPBE and ωB97M-V on a cluster": {"on_each_member's_sign": {"agree": 2, "disagree": 0}, "on_each_pair's_order": {"agree": 1, "disagree": 0}}, "all methods": {"on_each_member's_sign": {"agree": 2, "disagree": 0}, "on_each_pair's_order": {"agree": 0, "disagree": 1}}, "HSE06-D3(BJ) against r²SCAN+rVV10": {"on_each_member's_sign": {"agree": 2, "disagree": 0}, "on_each_pair's_order": {"agree": 1, "disagree": 0}, "mean_difference": 0.33, "mean_absolute_difference_as_percent_of_the_mean_size": 10.8, "mean_absolute_difference_in_changes_between_members_as_percent_of_their_mean_size": 28.6}, "rev-vdW-DF2 against r²SCAN+rVV10": {"on_each_member's_sign": {"agree": 2, "disagree": 0}, "on_each_pair's_order": {"agree": 1, "disagree": 0}, "mean_difference": -0.05, "mean_absolute_difference_as_percent_of_the_mean_size": 2.6, "mean_absolute_difference_in_changes_between_members_as_percent_of_their_mean_size": 76.2}, "CCSD(T) on a cluster against r²SCAN+rVV10": {"on_each_member's_sign": {"agree": 2, "disagree": 0}, "on_each_pair's_order": {"agree": 1, "disagree": 0}, "mean_difference": 0.41, "mean_absolute_difference_as_percent_of_the_mean_size": 13.4, "mean_absolute_difference_in_changes_between_members_as_percent_of_their_mean_size": 9.5}, "RPBE against r²SCAN+rVV10": {"on_each_member's_sign": {"agree": 2, "disagree": 0}, "on_each_pair's_order": {"agree": 0, "disagree": 1}, "mean_difference": 0.6, "mean_absolute_difference_as_percent_of_the_mean_size": 19.6, "mean_absolute_difference_in_changes_between_members_as_percent_of_their_mean_size": 238.1}, "ωB97M-V on a cluster against r²SCAN+rVV10": {"on_each_member's_sign": {"agree": 2, "disagree": 0}, "on_each_pair's_order": {"agree": 1, "disagree": 0}, "mean_difference": 0.225, "mean_absolute_difference_as_percent_of_the_mean_size": 7.4, "mean_absolute_difference_in_changes_between_members_as_percent_of_their_mean_size": 23.8}}}, {"quantity": "the saddle's energy from the gas, in eV", "methods_and_checks": ["Plane-wave PAW DFT on slabs in VASP 6.6.1, with no zero-point terms. A learned potential proposed the structures, r²SCAN+rVV10 converged them, and any other method is a single point on those. Where 17 saddles from the same search were set against experiments, mostly for small molecules on silicon and metals, r²SCAN+rVV10's energy from the gas was off by 0.38 eV on average (70% of their mean size), and too low in 16. Against seven measured activation energies of eliminations from silanes, halodisilanes and germanes in the gas, r²SCAN+rVV10 with zero-point terms was off by 0.18 eV on average (8%), and missed our mark on the changes between like reactions (0.28 eV off, or about 100% of their mean size). On those molecules ωB97M-V (7%) and CCSD(T) (5%) met our marks. The highest step of one atom's removal didn't predict the measured activation energies of eight whole etches of Si and SiO₂, and missed our mark. Three of those, all by halogens or their atoms, had a stage for which no path to a stable product was found, and the other five were off by 0.8 eV on average (about 80%). These checks, and any counts of repeated searches, are from calculations in our DFT code, another code. The quickest 26 of 28 steps that were searched afresh in both codes had the same sort of outcome, though in one a search found only a part of the path. Their r²SCAN+rVV10 barriers and other energies differed by a mean 0.018 eV (under 2%), and by at most 0.05 eV but for two reaction energies (0.13 and 0.28 eV), whose searches probably found different products. The other 2 weren't compared. RPBE has no dispersion term, so can put a state that dispersion binds, as it does a large adsorbed molecule, far too high. The methods' agreement is therefore also counted without it. A value “on a cluster” is a hybrid's on the slab, corrected to the named method on a cluster that is cut from it, and so isn't independent of that hybrid's."], "members": [{"member": "0, (*O)₂SiF₂, bond to *O (a back bond)", "note": "Its own record lists a doubt.", "r²SCAN+rVV10": 2.83, "CCSD(T) on a cluster": 3.34, "HSE06-D3(BJ)": 3.24, "rev-vdW-DF2": 2.79, "RPBE": 3.51, "ωB97M-V on a cluster": 3.14}, {"member": "1, (*O)SiF₃, bond to *O (a back bond)", "note": "Its own record lists a doubt.", "r²SCAN+rVV10": 2.74, "CCSD(T) on a cluster": 3.25, "HSE06-D3(BJ)": 3.21, "rev-vdW-DF2": 2.85, "RPBE": 3.8, "ωB97M-V on a cluster": 3.07}], "agreement": {"margin": 0.03, "all methods but CCSD(T) on a cluster and RPBE and ωB97M-V on a cluster": {"on_each_member's_sign": {"agree": 2, "disagree": 0}, "on_each_pair's_order": {"agree": 0, "disagree": 1}}, "all methods": {"on_each_member's_sign": {"agree": 2, "disagree": 0}, "on_each_pair's_order": {"agree": 0, "disagree": 1}}, "HSE06-D3(BJ) against r²SCAN+rVV10": {"on_each_member's_sign": {"agree": 2, "disagree": 0}, "on_each_pair's_order": {"agree": 0, "disagree": 0, "too_close_to_tell": 1}, "mean_difference": 0.44, "mean_absolute_difference_as_percent_of_the_mean_size": 15.8, "mean_absolute_difference_in_changes_between_members_as_percent_of_their_mean_size": 66.7}, "rev-vdW-DF2 against r²SCAN+rVV10": {"on_each_member's_sign": {"agree": 2, "disagree": 0}, "on_each_pair's_order": {"agree": 0, "disagree": 1}, "mean_difference": 0.035, "mean_absolute_difference_as_percent_of_the_mean_size": 2.7, "mean_absolute_difference_in_changes_between_members_as_percent_of_their_mean_size": 166.7}, "CCSD(T) on a cluster against r²SCAN+rVV10": {"on_each_member's_sign": {"agree": 2, "disagree": 0}, "on_each_pair's_order": {"agree": 1, "disagree": 0}, "mean_difference": 0.51, "mean_absolute_difference_as_percent_of_the_mean_size": 18.3, "mean_absolute_difference_in_changes_between_members_as_percent_of_their_mean_size": 0.0}, "RPBE against r²SCAN+rVV10": {"on_each_member's_sign": {"agree": 2, "disagree": 0}, "on_each_pair's_order": {"agree": 0, "disagree": 1}, "mean_difference": 0.87, "mean_absolute_difference_as_percent_of_the_mean_size": 31.2, "mean_absolute_difference_in_changes_between_members_as_percent_of_their_mean_size": 422.2}, "ωB97M-V on a cluster against r²SCAN+rVV10": {"on_each_member's_sign": {"agree": 2, "disagree": 0}, "on_each_pair's_order": {"agree": 1, "disagree": 0}, "mean_difference": 0.32, "mean_absolute_difference_as_percent_of_the_mean_size": 11.5, "mean_absolute_difference_in_changes_between_members_as_percent_of_their_mean_size": 22.2}}}, {"quantity": "the adsorption energy, in eV", "methods_and_checks": ["Plane-wave PAW DFT on slabs in VASP 6.6.1, with no zero-point terms. A learned potential proposed the structures, r²SCAN+rVV10 converged them, and any other method is a single point on those. Where 17 saddles from the same search were set against experiments, mostly for small molecules on silicon and metals, r²SCAN+rVV10's energy from the gas was off by 0.38 eV on average (70% of their mean size), and too low in 16. Against seven measured activation energies of eliminations from silanes, halodisilanes and germanes in the gas, r²SCAN+rVV10 with zero-point terms was off by 0.18 eV on average (8%), and missed our mark on the changes between like reactions (0.28 eV off, or about 100% of their mean size). On those molecules ωB97M-V (7%) and CCSD(T) (5%) met our marks. The highest step of one atom's removal didn't predict the measured activation energies of eight whole etches of Si and SiO₂, and missed our mark. Three of those, all by halogens or their atoms, had a stage for which no path to a stable product was found, and the other five were off by 0.8 eV on average (about 80%). These checks, and any counts of repeated searches, are from calculations in our DFT code, another code. The quickest 26 of 28 steps that were searched afresh in both codes had the same sort of outcome, though in one a search found only a part of the path. Their r²SCAN+rVV10 barriers and other energies differed by a mean 0.018 eV (under 2%), and by at most 0.05 eV but for two reaction energies (0.13 and 0.28 eV), whose searches probably found different products. The other 2 weren't compared. RPBE has no dispersion term, so can put a state that dispersion binds, as it does a large adsorbed molecule, far too high. The methods' agreement is therefore also counted without it. A value “on a cluster” is a hybrid's on the slab, corrected to the named method on a cluster that is cut from it, and so isn't independent of that hybrid's."], "members": [{"member": "0, (*O)₂SiF₂, bond to *O (a back bond)", "note": "Its own record lists a doubt.", "r²SCAN+rVV10": -0.33, "CCSD(T) on a cluster": -0.22, "HSE06-D3(BJ)": -0.23, "rev-vdW-DF2": -0.25, "RPBE": 0.27, "ωB97M-V on a cluster": -0.23}, {"member": "1, (*O)SiF₃, bond to *O (a back bond)", "note": "Its own record lists a doubt.", "r²SCAN+rVV10": -0.21, "CCSD(T) on a cluster": -0.12, "HSE06-D3(BJ)": -0.11, "rev-vdW-DF2": -0.13, "RPBE": 0.17, "ωB97M-V on a cluster": -0.13}], "agreement": {"margin": 0.03, "all methods but CCSD(T) on a cluster and RPBE and ωB97M-V on a cluster": {"on_each_member's_sign": {"agree": 2, "disagree": 0}, "on_each_pair's_order": {"agree": 1, "disagree": 0}}, "all methods": {"on_each_member's_sign": {"agree": 0, "disagree": 2}, "on_each_pair's_order": {"agree": 0, "disagree": 1}}, "HSE06-D3(BJ) against r²SCAN+rVV10": {"on_each_member's_sign": {"agree": 2, "disagree": 0}, "on_each_pair's_order": {"agree": 1, "disagree": 0}, "mean_difference": 0.1, "mean_absolute_difference_as_percent_of_the_mean_size": 37.0, "mean_absolute_difference_in_changes_between_members_as_percent_of_their_mean_size": 0.0}, "rev-vdW-DF2 against r²SCAN+rVV10": {"on_each_member's_sign": {"agree": 2, "disagree": 0}, "on_each_pair's_order": {"agree": 1, "disagree": 0}, "mean_difference": 0.08, "mean_absolute_difference_as_percent_of_the_mean_size": 29.6, "mean_absolute_difference_in_changes_between_members_as_percent_of_their_mean_size": 0.0}, "CCSD(T) on a cluster against r²SCAN+rVV10": {"on_each_member's_sign": {"agree": 2, "disagree": 0}, "on_each_pair's_order": {"agree": 1, "disagree": 0}, "mean_difference": 0.1, "mean_absolute_difference_as_percent_of_the_mean_size": 37.0, "mean_absolute_difference_in_changes_between_members_as_percent_of_their_mean_size": 16.7}, "RPBE against r²SCAN+rVV10": {"on_each_member's_sign": {"agree": 0, "disagree": 2}, "on_each_pair's_order": {"agree": 0, "disagree": 1}, "mean_difference": 0.49, "mean_absolute_difference_as_percent_of_the_mean_size": 181.5, "mean_absolute_difference_in_changes_between_members_as_percent_of_their_mean_size": 183.3}, "ωB97M-V on a cluster against r²SCAN+rVV10": {"on_each_member's_sign": {"agree": 2, "disagree": 0}, "on_each_pair's_order": {"agree": 1, "disagree": 0}, "mean_difference": 0.09, "mean_absolute_difference_as_percent_of_the_mean_size": 33.3, "mean_absolute_difference_in_changes_between_members_as_percent_of_their_mean_size": 16.7}}}, {"quantity": "the reaction energy, in eV", "methods_and_checks": ["Plane-wave PAW DFT on slabs in VASP 6.6.1, with no zero-point terms. A learned potential proposed the structures, r²SCAN+rVV10 converged them, and any other method is a single point on those. Where 17 saddles from the same search were set against experiments, mostly for small molecules on silicon and metals, r²SCAN+rVV10's energy from the gas was off by 0.38 eV on average (70% of their mean size), and too low in 16. Against seven measured activation energies of eliminations from silanes, halodisilanes and germanes in the gas, r²SCAN+rVV10 with zero-point terms was off by 0.18 eV on average (8%), and missed our mark on the changes between like reactions (0.28 eV off, or about 100% of their mean size). On those molecules ωB97M-V (7%) and CCSD(T) (5%) met our marks. The highest step of one atom's removal didn't predict the measured activation energies of eight whole etches of Si and SiO₂, and missed our mark. Three of those, all by halogens or their atoms, had a stage for which no path to a stable product was found, and the other five were off by 0.8 eV on average (about 80%). These checks, and any counts of repeated searches, are from calculations in our DFT code, another code. The quickest 26 of 28 steps that were searched afresh in both codes had the same sort of outcome, though in one a search found only a part of the path. Their r²SCAN+rVV10 barriers and other energies differed by a mean 0.018 eV (under 2%), and by at most 0.05 eV but for two reaction energies (0.13 and 0.28 eV), whose searches probably found different products. The other 2 weren't compared. RPBE has no dispersion term, so can put a state that dispersion binds, as it does a large adsorbed molecule, far too high. The methods' agreement is therefore also counted without it. A value “on a cluster” is a hybrid's on the slab, corrected to the named method on a cluster that is cut from it, and so isn't independent of that hybrid's."], "members": [{"member": "0, (*O)₂SiF₂, bond to *O (a back bond)", "note": "Its own record lists a doubt. It's to the lowest product found, which is at another bond or site than the path. The path's own is +0.11 eV in r²SCAN+rVV10. In the lowest product F98 lies 2.6 Å under Si72, where it may not get directly from the gas.", "r²SCAN+rVV10": -0.02, "HSE06-D3(BJ)": 0.18, "rev-vdW-DF2": 0.03, "RPBE": 0.32}, {"member": "1, (*O)SiF₃, bond to *O (a back bond)", "note": "Its own record lists a doubt.", "r²SCAN+rVV10": -0.02, "CCSD(T) on a cluster": 0.07, "HSE06-D3(BJ)": 0.13, "rev-vdW-DF2": -0.02, "RPBE": -0.05, "ωB97M-V on a cluster": 0.09}], "agreement": {"margin": 0.03, "all methods but RPBE and CCSD(T) on a cluster and ωB97M-V on a cluster": {"on_each_member's_sign": {"agree": 0, "disagree": 0, "too_close_to_tell": 2}, "on_each_pair's_order": {"agree": 0, "disagree": 0, "too_close_to_tell": 1}}, "all methods": {"on_each_member's_sign": {"agree": 0, "disagree": 1, "too_close_to_tell": 1}, "on_each_pair's_order": {"agree": 0, "disagree": 0, "too_close_to_tell": 1}}, "HSE06-D3(BJ) against r²SCAN+rVV10": {"on_each_member's_sign": {"agree": 0, "disagree": 0, "too_close_to_tell": 2}, "on_each_pair's_order": {"agree": 0, "disagree": 0, "too_close_to_tell": 1}, "mean_difference": 0.175, "mean_absolute_difference_as_percent_of_the_mean_size": null, "mean_absolute_difference_in_changes_between_members_as_percent_of_their_mean_size": null}, "rev-vdW-DF2 against r²SCAN+rVV10": {"on_each_member's_sign": {"agree": 0, "disagree": 0, "too_close_to_tell": 2}, "on_each_pair's_order": {"agree": 0, "disagree": 0, "too_close_to_tell": 1}, "mean_difference": 0.025, "mean_absolute_difference_as_percent_of_the_mean_size": null, "mean_absolute_difference_in_changes_between_members_as_percent_of_their_mean_size": null}, "RPBE against r²SCAN+rVV10": {"on_each_member's_sign": {"agree": 0, "disagree": 0, "too_close_to_tell": 2}, "on_each_pair's_order": {"agree": 0, "disagree": 0, "too_close_to_tell": 1}, "mean_difference": 0.155, "mean_absolute_difference_as_percent_of_the_mean_size": null, "mean_absolute_difference_in_changes_between_members_as_percent_of_their_mean_size": null}}}]}